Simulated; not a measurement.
{"subject": "Diffusion of one Cr adatom on Ta(100)", "series": ["Adatoms on Ta(100), in which the adatom changes", "Cr adatoms on metals' bcc (100) faces, in which the substrate's metal changes"], "substrate": "The cell has Ta₉₆ and one adatom, in 13.18 × 13.18 Å at 90°, and is 23.7 Å high. It was cut from the bcc crystal (a = 3.294 Å in r²SCAN+rVV10), and its lowest 32 atoms are held. The clean slab was relaxed in each semilocal method, also from one random shake, which found nothing lower by over 0.02 eV. No other reconstruction was tried, whatever the real face does.", "method": {"r²SCAN+rVV10": "Plane-wave PAW in the DFT code, with a cutoff of 510 eV (the middle of a smooth one), 3 × 3 k-points centred on Γ, Gaussian smearing of 0.15 eV extrapolated to zero, and a dipole correction. Spin is collinear, with a free moment. Each site and saddle is converged to 0.03 eV/Å on DFT's own forces, and each saddle's DFT curvature along its path is negative or nearly zero, unless a doubt says otherwise. Forces had an SCF tolerance of 1e-6 eV an atom, which is looser than the default. Each energy had the default, and the program's search for lower electronic states.", "PBEsol": "Converged in the same way at its own lattice constant (-0.4%), with a cutoff of 420 eV. Its points began at r²SCAN+rVV10's, and it had no search of its own for other sites or paths.", "RPBE": "Converged in the same way at its own lattice constant (+1.4%), with a cutoff of 420 eV. Its points began at r²SCAN+rVV10's, and it had no search of its own for other sites or paths.", "search": "The learned potential PET-OMat-S v1.0.0, corrected to this case's 20 r²SCAN+rVV10 points, proposed the structures. From 5 unlike places it found 2 sites and traced 1 path between sites, and 2 exchanges with one surface atom, of which DFT followed the lowest if it came within about 0.6 eV of the hops. Every energy here is DFT's, but which sites a saddle joins, and the stability of each point in other directions, rest on that corrected potential. An exchange that DFT didn't follow can still end far below the adatom's lowest site.", "left_out": "The energies have no zero-point or thermal part, and no spin–orbit coupling. The cell is neutral, and the surface has no defects but those named."}, "known_errors": ["Against 87 measured barriers on flat faces, mostly of metals, r²SCAN+rVV10's median error is 26% (0.08 eV), more often too high than too low, which misses our mark of 20%. Between cases that share an adatom or a substrate and differ by over 0.1 eV, it has the right order in 169 of 186 pairs, with a mean error of 47% of the mean difference. The measurements have errors too, and those of different laboratories sometimes differ severalfold. On the 67 that all three have, the median errors are 25% in r²SCAN+rVV10, 26% in PBEsol and 19% in RPBE.", "Against 26 measured adsorption energies of metal atoms, nearly all on metals, r²SCAN+rVV10's median error is 26% (0.53 eV; always guessing the measured median gives 15%), and it binds too strongly in 21. That misses our mark of 10%.", "A harder search from other starts, begun on another potential, was made for 24 random cases of this sort. It changed none of 31 barriers by over 0.03 eV, and 2 more had a value in only one of the searches. Rearranged structures are only met by chance, and it met one over 0.1 eV below the usual search's lowest in 1 of those cases. In one its lowest site was 1.6 eV (20%) higher.", "In 15 random cases on flat metals, two more layers with a finer k-mesh and more vacuum changed barriers by a mean of 0.01 eV (2% of their mean size) and at most 0.03 eV, and adsorption energies by a mean of 0.04 eV (1% or less of their mean size) and at most 0.14 eV. In 1 case the larger cell gave no barrier. In one more the two cells' lowest sites were unlike structures, 2.8 eV apart.", "In 11 random cases on flat metals, a wider cell changed barriers by a mean of 0.01 eV (3% of their mean size) and at most 0.07 eV, and adsorption energies by a mean of 0.04 eV (1% of their mean size) and at most 0.11 eV. In one more the two cells' lowest sites were unlike structures, 1.1 eV apart."], "meanings": "An adsorption energy is from the clean slab and the free atom, and is negative where the atom binds. A barrier for hopping is the highest saddle on the lowest route that was found from the adatom's lowest site to a copy of it, less that site's energy. A structure counts as rearranged, and not as a site, if an atom of the slab has left its place, or if the adatom lies over 2 Å below where it would touch the slab from above (by covalent radii).", "energies_eV": {"barrier for hopping, in the easiest direction": {"r²SCAN+rVV10": 1.005, "PBEsol": 1.009, "RPBE": 0.968}, "adsorption energy": {"r²SCAN+rVV10": -3.045, "PBEsol": -4.082, "RPBE": -2.935}}, "agreement_between_methods": ["The barrier for hopping spans 0.041 eV among these 3 methods, or 4% of their mean size.", "The adsorption energy spans 1.147 eV among these 3 methods, or 34% of their mean size.", "They agree on the sign of each energy that more than one of them gives."], "rates_per_second": {"about": "At 25, 100, 250 and 400 °C, for crossing one copy of that saddle from the site that its barrier counts from, by transition-state theory with no tunnelling or recrossing. Every method takes r²SCAN+rVV10's prefactors, which treat the adatom alone, on a held slab, as a quantum harmonic oscillator. The prefactors haven't been checked against measurements, and an error of 0.1 eV in a barrier changes a rate 49-fold at 25 °C and 5.6-fold at 400 °C.", "hopping, in the easiest direction": {"prefactor": "3.1e12, 3.1e12, 3.1e12, 3.1e12 (from vibrations of 4.2, 4.2 and 4.3 THz at the site, and 3.7 and 6.5 THz across the saddle)", "r²SCAN+rVV10": "3.2e-5, 8.3e-2, 6.5e2, 9.3e4", "PBEsol": "2.7e-5, 7.3e-2, 5.9e2, 8.7e4", "RPBE": "1.3e-4, 2.6e-1, 1.5e3, 1.8e5", "fastest_over_slowest": "4.9, 3.6, 2.5, 2"}}, "routes_in_r²SCAN+rVV10": {"barrier for hopping, in the easiest direction": "Routes of this height span the whole plane. On the corrected potential one of them has 1 move, of 3.3 Å, and advances by (0.0, -3.3) Å."}, "sites_and_saddles_in_r²SCAN+rVV10": {"lowest site": {"place": "a fourfold hollow", "nearest_neighbours_A": "2 Ta at 2.73, 2 Ta at 2.74, 1 Ta at 3.09", "height_over_the_clean_slab's_outermost_atom_A": 1.6, "most_displaced_atom_of_the_slab": "Ta, by 0.09 Å", "adatom's_Bader_charge_e": -0.21, "adatom's_Hirshfeld_moment_muB": 3.59, "cell's_moment_muB": 3.57, "change_in_the_work_function_eV": -0.03, "atoms_around_the_adatom_A": "Cr 0.00 0.00 0.00; Ta -1.60 -1.60 -1.54; Ta -1.60 1.60 -1.54; Ta 1.60 -1.60 -1.54; Ta 1.60 1.60 -1.54; Ta 0.00 0.00 -3.09"}, "saddle of the hop": {"energy_over_the_lowest_site_eV": 1.005, "place": "0.4 Å from a bridge", "nearest_neighbours_A": "2 Ta at 2.34, 1 Ta at 2.79", "height_over_the_clean_slab's_outermost_atom_A": 1.1, "most_displaced_atom_of_the_slab": "Ta, by 0.50 Å", "adatom's_Bader_charge_e": -0.15, "adatom's_Hirshfeld_moment_muB": 2.79, "cell's_moment_muB": 2.14, "change_in_the_work_function_eV": 0.09, "adatom's_rough_share_of_the_motion_along_the_path": 0.93, "atoms_around_the_adatom_A": "Cr 0.00 0.00 0.00; Ta 2.12 -0.33 -0.94; Ta -2.12 -0.33 -0.94; Ta 0.00 1.21 -2.51; Ta 0.00 -1.90 -2.40; Ta 1.64 2.78 -1.06; Ta -1.64 2.78 -1.06; Ta 1.67 -3.56 -1.07; Ta -1.67 -3.56 -1.07"}, "other site 1": {"energy_over_the_lowest_site_eV": 0.996, "place": "a bridge", "nearest_neighbours_A": "2 Ta at 2.29", "height_over_the_clean_slab's_outermost_atom_A": 1.06, "most_displaced_atom_of_the_slab": "Ta, by 0.49 Å", "adatom's_Bader_charge_e": -0.19, "adatom's_Hirshfeld_moment_muB": 2.37, "cell's_moment_muB": 1.8, "change_in_the_work_function_eV": 0.08, "atoms_around_the_adatom_A": "Cr 0.00 0.00 0.00; Ta -2.11 -0.01 -0.90; Ta 2.11 -0.01 -0.90; Ta 0.00 1.55 -2.42; Ta 0.00 -1.56 -2.42; Ta -1.66 3.17 -1.03; Ta 1.66 3.17 -1.03; Ta -1.66 -3.18 -1.03; Ta 1.66 -3.18 -1.03"}}, "clean_surface": {"work_function_eV": {"r²SCAN+rVV10": 3.9, "PBEsol": 3.87, "RPBE": 3.62}, "top_layer's_d_band_centre_from_the_Fermi_level_eV": {"r²SCAN+rVV10": {"Ta": 0.92}}}, "free_atom": {"moment_muB": {"r²SCAN+rVV10": 6.0, "PBEsol": 6.0, "RPBE": 6.0}}, "notes_on_the_results": {"doubts": ["The methods give the adatom unlike spins at its lowest site, with 3.6 μB in r²SCAN+rVV10, 0.0 μB in PBEsol and 0.0 μB in RPBE."]}, "run_times": ["r²SCAN+rVV10 relaxation of a bulk metal in the DFT code (1 atoms): 12 s on 8 vCPUs (AMD EPYC).", "r²SCAN+rVV10 relaxation of a clean slab (96 atoms): 1,426 s on 16 vCPUs (AMD EPYC).", "search for sites and paths on the learned potential PET-OMat-S v1.0.0 (97 atoms): 125 s on 8 vCPUs (AMD EPYC).", "r²SCAN+rVV10 single points that steer the search in the DFT code, 3 runs (97 atoms): 22 to 50 s each on one H100.", "search for sites and paths on the learned potential PET-OMat-S v1.0.0, corrected to the DFT points so far, 3 runs (97 atoms): 85 to 121 s each on 8 vCPUs (AMD EPYC, Intel Xeon).", "r²SCAN+rVV10 points that settle a minimum, and its search for lower states, in the DFT code, 2 runs (97 atoms): 78 to 137 s each on one H100.", "r²SCAN+rVV10 points that settle a saddle, and its search for lower states, in the DFT code (97 atoms): 143 s on one H100.", "r²SCAN+rVV10 single point of a clean slab, with the search for lower states, in the DFT code (96 atoms): 67 s on one H100.", "r²SCAN+rVV10 states of a free atom in the DFT code (1 atoms): 31 s on 8 vCPUs (AMD EPYC).", "r²SCAN+rVV10 single points for the adatom's vibrations in the DFT code, 2 runs (97 atoms): 77 to 98 s each on one H100.", "PBEsol relaxation of a bulk metal in the DFT code (1 atoms): 8 s on 8 vCPUs (AMD EPYC).", "PBEsol relaxation of a clean slab, 2 runs (96 atoms): 50 to 502 s each on 16 vCPUs (AMD EPYC).", "PBEsol single point of a clean slab, with the search for lower states, in the DFT code (96 atoms): 601 s on 16 vCPUs (AMD EPYC).", "PBEsol states of a free atom in the DFT code (1 atoms): 10 s on 8 vCPUs (AMD EPYC).", "PBEsol points that settle a minimum, and its search for lower states, in the DFT code (97 atoms): 93 s on one H100.", "PBEsol points that settle a saddle, and its search for lower states, in the DFT code (97 atoms): 125 s on one H100.", "RPBE relaxation of a bulk metal in the DFT code (1 atoms): 9 s on 8 vCPUs (AMD EPYC).", "RPBE relaxation of a clean slab, 2 runs (96 atoms): 108 to 612 s each on 16 vCPUs (AMD EPYC, Intel Xeon).", "RPBE single point of a clean slab, with the search for lower states, in the DFT code (96 atoms): 774 s on 16 vCPUs (Intel Xeon).", "RPBE states of a free atom in the DFT code (1 atoms): 10 s on 8 vCPUs (AMD EPYC).", "RPBE points that settle a minimum, and its search for lower states, in the DFT code (97 atoms): 93 s on one H100.", "RPBE points that settle a saddle, and its search for lower states, in the DFT code (97 atoms): 151 s on one H100."]}